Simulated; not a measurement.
{"formula": "CuMg14AlO16", "space_group": "P4/mmm", "property": "effective masses", "method": {"name": "r²SCAN without spin–orbit coupling or phonons, as the bare bands' conductivity masses, averaged over each edge's carriers at 300 K", "program": "The DFT code and BoltzTraP2 26.3.1"}, "notes": ["A carrier's mass is the harmonic mean over directions.", "The distance to the next band is the least at one k-point, among the states within 0.1 eV of the edge.", "Values are capped at 50 mₑ. A heavier mass is only rough, and the interpolation's noise can make it far too light.", "The calculated cell is nearly 16 copies of a smaller one. That folds the bands, so the next band can be the same one, brought from another wavevector.", "The remaining notes are on the crystal's structure and ground state.", "r²SCAN binds monovalent Cu in oxides too weakly against divalent Cu and the metal, by about 0.1 eV for each Cu atom in our test against measurement. So it makes Cu₂O unstable against CuO and Cu, though the real one is stable.", "r²SCAN puts Cu's and Ag's filled d levels too high, so such a compound's gap is typically 0.8 to 1.5 eV too narrow, and can close."], "caution": "Some of these results are doubtful; see the notes after them.", "structure": {"cell": {"a": 8.441, "c": 4.178}, "sites": [["Cu", "1a", 0, 0, 0], ["Mg", "2f", 0, 0.5, 0], ["Mg", "4j", 0.2447, 0.2447, 0], ["Mg", "4m", 0.2453, 0, 0.5], ["Mg", "4o", 0.2479, 0.5, 0.5], ["Al", "1c", 0.5, 0.5, 0], ["O", "1b", 0, 0, 0.5], ["O", "1d", 0.5, 0.5, 0.5], ["O", "2e", 0, 0.5, 0.5], ["O", "4k", 0.2509, 0.2509, 0.5], ["O", "4l", 0.269, 0, 0], ["O", "4n", 0.2717, 0.5, 0]], "relaxed_in": "r²SCAN", "starting_structure": "a calculated one from the Alexandria database"}, "values": {"electron_mass_mₑ": 0.37, "electron_masses_by_direction_mₑ": {"in the ab plane": 0.37, "along c": 0.36}, "electron_density_of_states_mass_mₑ": 0.36, "effective_density_of_conduction_states_at_300_K_per_cm3": 5.4e+18, "distance_to_the_next_conduction_band_eV": 2.41, "hole_mass_mₑ": 3.9, "hole_masses_by_direction_mₑ": {"in the ab plane": "over 50", "along c": 1.3}, "hole_density_of_states_mass_mₑ": 8.9, "effective_density_of_valence_states_at_300_K_per_cm3": 6.6e+20, "distance_to_the_next_valence_band_eV": 0.68}, "ground_state": {"method": "r²SCAN", "program": "dft", "energy_above_hull_meV_per_atom": 71, "magnetic_order": "none"}, "notes_on_the_results": {"notes": ["Holes: 910 mₑ in the ab plane and 1.32 along c, with a harmonic mean of 3.94. Their density-of-states mass, with all bands and valleys, is 8.89 mₑ. At the edge's own wavevector, the next band lies 0.79 eV lower. Among the states within 0.1 eV of the edge, that vertical distance falls to about 0.68 eV.", "The gap of these bands, 0.98 eV, is well under HSE06's with spin–orbit coupling, 2.36, so their edges may be other states than the real ones, or have other shapes.", "The remaining notes are on the crystal's structure and ground state.", "Another structure of this formula, one from the Materials Project in space group Pmmm, lies 16 meV per atom below the crystal."], "on_the_method": {"known_error": "We have no test on bands as narrow as its holes', whose masses depend strongly on the functional, and whose real carriers often hop as small polarons."}}, "run_times": {"this_property": ["r²SCAN single point with band energies, 6 runs (32 atoms, 72 k-points): from 8 s (bands at 30 k-points) to 37 s (bands at 320 k-points) on 16 vCPUs (AMD EPYC), summing to 1.9 min.", "BoltzTraP2, band interpolation and Boltzmann transport (32 atoms, 2 bands, 162 irreducible k-points): 5 s on 4 vCPUs (Intel Xeon).", "Together these used 30 vCPU-minutes."]}}